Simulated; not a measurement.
{"formula": "Pr(OH)3", "space_group": "P6_3/m", "property": "effective masses", "method": {"name": "r²SCAN without spin–orbit coupling or phonons, as the bare bands' conductivity masses, averaged over each edge's carriers at 300 K", "program": "Our DFT code and BoltzTraP2 26.3.1", "known_error": "We have no test with 4f electrons in the core, and in our tests against HSE06 with spin–orbit coupling, r²SCAN's mean masses were 8% off for the electrons of 12 semiconductors and 13% off for the holes of nine, which were mostly too light."}, "notes": ["A carrier's mass is the harmonic mean over directions.", "The distance to the next band is the least at one k-point, among the states within 0.1 eV of the edge.", "Real 4f levels, which are left out, can lie within the gap, and then take the place of a band edge.", "The remaining notes are on the crystal's structure and ground state.", "Pr is calculated as trivalent, with its 4f electrons held in the core, so their moment and levels are left out. Its PAW file is pslibrary's, regenerated with an added f projector that was set by agreement with VASP.", "The gap in r²SCAN is usually too narrow, but the 4f levels that are left out, above all Pr's and Tb's, can really lie inside a wide gap, and make the real one narrower still."], "caution": "The crystal's structure or ground state is in some doubt; see the notes after the results.", "structure": {"cell": {"a": 6.494, "c": 3.773}, "sites": [["Pr", "2c", "1/3", "2/3", 0.25], ["O", "6h", 0.3921, 0.0819, 0.25], ["H", "6h", 0.2749, 0.1313, 0.25]], "relaxed_in": "r²SCAN", "starting_structure": "a calculated one from the Materials Project"}, "values": {"electron_mass_mₑ": 0.61, "electron_masses_by_direction_mₑ": {"in the ab plane": 0.64, "along c": 0.56}, "electron_density_of_states_mass_mₑ": 0.59, "effective_density_of_conduction_states_at_300_K_per_cm3": 1.1e+19, "conduction_bottom_at": "Γ", "distance_to_the_next_conduction_band_eV": 1.54, "hole_mass_mₑ": 1.4, "hole_masses_by_direction_mₑ": {"in the ab plane": 2.5, "along c": 0.73}, "hole_density_of_states_mass_mₑ": 1.5, "effective_density_of_valence_states_at_300_K_per_cm3": 4.8e+19, "valence_top_at": "Γ", "distance_to_the_next_valence_band_eV": 0.57}, "ground_state": {"method": "r²SCAN", "program": "our DFT code", "energy_above_hull_meV_per_atom": 0, "magnetic_order_without_4f_moments": "none"}, "notes_on_the_results": {"notes": ["The remaining notes are on the crystal's structure and ground state.", "Learned potentials relaxed some other structures of this formula and put them higher, and DFT didn't calculate them, so one may still be lower."]}, "run_times": {"this_property": ["Our DFT code, r²SCAN single point with band energies, 2 runs (14 atoms, 96 k-points): 6 s (bands at 54 k-points) and 7 s (bands at 56 k-points) on 4 vCPUs (AMD EPYC).", "Our DFT code, r²SCAN single point with band energies, 3 runs (14 atoms, 96 k-points): from 5 s (bands at 120 k-points) to 16 s (bands at 320 k-points) on 16 vCPUs (AMD EPYC), summing to 27 s.", "BoltzTraP2, band interpolation and Boltzmann transport (14 atoms, 2 bands, 210 irreducible k-points): 5 s on 4 vCPUs (AMD EPYC).", "Together these used 8.4 vCPU-minutes."]}}